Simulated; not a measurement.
{"formula": "FePt2", "space_group": "Cmcm", "property": "surface energy and work function", "of": {"face": "(0 1 0)", "terminations": ["Pt, with Pt at 0.09 Å beneath it as cut", "Fe, with Pt at 0.08 Å beneath it as cut"]}, "method": {"name": "r²SCAN on a slab", "program": "dft", "known_error": "In our r²SCAN tests on four faces of Fe and Ni, work functions were 0.25 to 1.0 eV too low, and Fe's mean surface energy matched measurement; other magnets' are untested."}, "notes": ["The slab was started in the crystal's magnetic order, and no other was tried at the face.", "The surface stress is rough: in our test on one face of a metal, it went from 0.8 to 1.9 N/m with the mesh and the thickness.", "The moments are sizes, for each element's outermost atoms, however deep those lie. Each is within a sphere whose radius is about 0.4 of its atom's shortest bond, so a change in that bond at the face changes the value by that alone.", "The cut breaks 26.7 Fe–Pt (2.66 to 2.77 Å) and 26.7 Pt–Pt (2.76 to 2.79 Å) bonds per nm², for the two new faces together.", "The slab's two sides differ, so its energy and stress are their means, and any pair of numbers is in the order of the terminations.", "The slab is bare and stoichiometric. A learned potential (PET-OMat) chose its cut and starting positions, from which r²SCAN relaxed it, with its middle held. A reconstruction may have been missed, and no other thickness was tried.", "The values leave out spin–orbit coupling.", "The remaining notes are on the crystal's structure and ground state.", "r²SCAN puts the magnetic metals Cr, Fe and Co too low in energy beside many of their compounds, so one that has been made can seem unstable, most of all where that element is among its competing phases.", "r²SCAN can give a metal moments that are too large, or that the real one lacks, and can choose the wrong order."], "caution": "The crystal's structure or ground state is in some doubt; see the notes after the results.", "values": {"mean_surface_energy_J_per_m2": 2.12, "work_function_eV": [5.33, 4.79], "mean_tensile_surface_stress_averaged_over_directions_N_per_m": 2.7, "outer_atoms_move_out_from_slab_middle_A": [{"Pt": -0.07}, {"Fe": -0.14}], "moment_within_spheres_of_topmost_atoms_μB": [{"Pt": 0.36, "Fe": 3.49}, {"Pt": 0.37, "Fe": 3.4}], "their_moment_within_spheres_in_the_crystal_μB": [{"Pt": 0.35, "Fe": 3.38}, {"Pt": 0.36, "Fe": 3.38}]}, "structure": {"cell": {"a": 3.81, "b": 11.589, "c": 3.928}, "sites": [["Fe", "4c", 0, 0.0856, 0.25], ["Pt", "4c", 0, 0.4216, 0.25], ["Pt", "4c", 0, 0.746, 0.25]], "relaxed_in": "r²SCAN", "starting_structure": "a calculated one from the Alexandria database", "slab": {"atoms": 12, "thickness_A": 11.6, "surface_cell": {"a": 3.81, "b": 3.93, "gamma": 90.0}}}, "ground_state": {"method": "r²SCAN", "program": "dft", "energy_above_hull_meV_per_atom": 16, "magnetic_order": "ferromagnetic"}, "notes_on_the_results": {"notes": ["The remaining notes are on the crystal's structure and ground state.", "Another structure of this formula, one from Alexandria in space group I4/mmm, lies 13 meV per atom below the crystal."]}, "run_times": {"this_property": ["The learned potential PET-OMat, first guess at the structure, which DFT may not use (6 atoms): 10 s on 4 vCPUs (AMD EPYC).", "The learned potential PET-OMat, screening and relaxations of candidate slabs, 3 runs (at most 96 atoms): from 28 s (1 face) to 2.8 min (14 faces) on 16 vCPUs (AMD EPYC), summing to 3.8 min.", "r²SCAN relaxation in a fixed cell, 3 runs (spin-polarised, cell with vacuum, 5 steps): from 46 s (18 atoms, 60 k-points) to 74 s (12 atoms, 100 k-points) on 16 vCPUs, summing to 3.0 min.", "r²SCAN single point, 6 runs (spin-polarised): from 22 s (6 atoms, 2,295 k-points) to 1.7 min (6 atoms, 2,400 k-points) on 16 vCPUs, summing to 5.5 min.", "Together these used 3.3 vCPU-hours.", "These runs were for 3 cuts of its faces together."]}}